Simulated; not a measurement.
{"formula": "Hf3Ti", "space_group": "P6_3/mmc", "property": "Bader charges", "method": {"name": "r²SCAN, with Bader's analysis of the density", "program": "our DFT code", "known_error": "In our tests on over 100 crystals, our DFT code's and VASP's mean charges of an element differed by 0.01 e in the median, and by about 0.3 e at most, in perchlorates, where our DFT code's match a calculation with all the electrons."}, "notes": ["A Bader charge is not an oxidation state: in a salt it's usually smaller, and in an alloy it also counts how the atoms share the space.", "Our own script averages the atoms' charges, and gives any maximum of the density on a bond between two like atoms of a non-metal or metalloid to those atoms.", "Electrons between the atoms, as in an electride, count as an atom's unless the density has a maximum there.", "The values leave out spin–orbit coupling."], "structure": {"cell": {"a": 6.284, "c": 4.94}, "sites": [["Hf", "6h", 0.8301, 0.6602, 0.25], ["Ti", "2c", "1/3", "2/3", 0.25]], "relaxed_in": "r²SCAN", "starting_structure": "a calculated one from the Open Quantum Materials Database"}, "values": {"mean_charges_e": {"Hf": -0.18, "Ti": 0.56}, "mean_basin_volumes_Å3": {"Hf": 23.1, "Ti": 15.2}}, "ground_state": {"method": "r²SCAN", "program": "our DFT code", "energy_above_hull_meV_per_atom": 32, "magnetic_order": "none"}, "run_times": {"this_property": ["Our DFT code, r²SCAN single point with Bader charges (8 atoms, 640 k-points): 52 s on 4 vCPUs (AMD EPYC)."]}}